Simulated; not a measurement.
{"material": "amorphous Ge₄₁Sn₁₃Se₂₇Te₁₉", "family": "selector and phase-change alloys", "design": {"base": "Ge", "second": "Te", "second_percent": 19, "third": "Sn", "third_percent": 13, "fourth": "Se", "fourth_percent": 27}, "nominal_atomic_percent": {"Ge": 41.0, "Se": 27.0, "Sn": 13.0, "Te": 19.0}, "method": "A learned potential (a NEP) cooled 6 melts of about 100 atoms (starting temperature 1200 K) at 0.7 K/ps, under 0.3 GPa, and another, PET-MAD, annealed them. r²SCAN+rVV10 then relaxed each glass's atoms and volume at 0 K. The melts were cooled under a load, which was chosen to bring six trial glasses near their measured densities. So fast a quench leaves more disorder than a real glass has, and the composition may really crystallise or unmix. The cells were relaxed in r²SCAN+rVV10 at one k-point, without spin, first by VASP and then more tightly by our DFT code, which moved a cell's atoms by up to 0.64 Å. The density, the neighbours, the spectrum and HSE06's levels are our DFT code's, of the cells as it left them. The moduli, the formation energy and any dielectric constant are VASP's, of the cells as VASP had left them. A cell counts as relaxed if no force is over 0.15 eV/Å. A learned potential proposes how the ions follow a strain or a field, and directions in which it slides are pinned. That can leave one cell's modulus a fifth too high. The moduli are Voigt's averages, an upper bound. Neighbours are counted within 0.4 Å of the sum of their covalent radii but not across four-membered rings, and their means are over the atoms. The mean bond length averages each kind of bond's median. The formation energy is from the elements' crystals and molecules, whose runs had their own cutoff and k-meshes, with no correction. The electrons' responses are plain r²SCAN's. The spectrum is our DFT code's, of independent electrons on a 2×2×2 mesh, with the empty bands raised by HSE06's shift. Tauc's line is fitted where α is 100,000 to 400,000 per cm. The index is at 1550 nm, from that spectrum alone. The index leaves out the defects' absorption, below the Tauc gap or under 0.25 eV in r²SCAN. A nearly gapless cell's index can be a fifth from the others'. In plain r²SCAN the mean gap of the cells is 0.46 eV at Γ, but 0.24 eV on the spectrum's mesh, so a gap at Γ can overstate a cell's band gap.", "check_against_measurements": {"summary": "Against measurements on chalcogenide films and glasses, this method's mean error, and its root-mean-square error in a change, were: density 3% low and 4% (32 cases, and 1 with no value); Young's modulus 14% low and 20% (32 cases); index 7% high and 11% (18 cases); dielectric constant κ 4% high and 24% (8 cases, and 2 with no value); Tauc gap 22% low and 29% (27 cases). Over amorphous materials of all sorts, they were 1% high and 2% for 50 bond lengths, and 1% high and 13% for 53 coordination numbers. Between like materials the Tauc gap did no better than predicting no change. There were too few cases to judge dielectric constant κ. No formation energy or thermal conductivity was compared. The check didn't have our DFT code's relaxation, spectra and levels, so the errors with those are untested.", "properties": {"density": {"bar": "met", "least_change_taken_as_resolved": "10%"}, "Young's modulus": {"bar": "missed, with an error in a change of 20%, against a bar of 13% and 44% for predicting no change", "least_change_taken_as_resolved": "22%"}, "refractive index": {"bar": "missed, with an error in a change of 11%, against a bar of 3.5% and 22% for predicting no change", "least_change_taken_as_resolved": "13%"}, "mean bond length": {"bar": "missed, with an error in a change of 2.7% among films, against a bar of 2% and 22% for predicting no change", "least_change_taken_as_resolved": "4%"}, "mean coordination number": {"bar": "missed, with an error in a change of 13% (15% among films), against a bar of 10% and 69% for predicting no change", "least_change_taken_as_resolved": "17%"}}, "failed": {"Tauc gap, between like materials": "an error in a change of 29%, against a bar of 9% and 24% for predicting no change"}}, "density_g_per_cm3": {"mean": 5.365, "standard_error": 0.021, "cells": 6}, "youngs_modulus_gpa": null, "refractive_index": {"mean": 4.393, "standard_error": 0.083, "cells": 6}, "static_dielectric_constant": {"mean": 29.958, "standard_error": 1.92, "cells": 2}, "tauc_gap_ev": {"mean": 0.498, "standard_error": 0.04, "cells": 6}, "mean_coordination": {"mean": 3.093, "standard_error": 0.017, "cells": 6}, "mean_bond_length_angstrom": {"mean": 2.644, "standard_error": 0.008, "cells": 6}, "formation_energy_ev_per_atom": {"mean": -0.082, "standard_error": 0.003, "cells": 6}, "reuss_lower_bound_on_youngs_modulus_gpa": null, "neighbours": {"Ge": {"Ge": {"number": 1.39, "median_distance_angstrom": 2.515}, "Se": {"number": 1.228, "median_distance_angstrom": 2.475}, "Sn": {"number": 0.138, "median_distance_angstrom": 2.816}, "Te": {"number": 0.87, "median_distance_angstrom": 2.705}}, "Se": {"Ge": {"number": 1.864, "median_distance_angstrom": 2.475}, "Sn": {"number": 0.704, "median_distance_angstrom": 2.807}}, "Sn": {"Ge": {"number": 0.436, "median_distance_angstrom": 2.816}, "Se": {"number": 1.462, "median_distance_angstrom": 2.807}, "Sn": {"number": 0.051, "median_distance_angstrom": 3.087}, "Te": {"number": 1.167, "median_distance_angstrom": 3.023}}, "Te": {"Ge": {"number": 1.877, "median_distance_angstrom": 2.705}, "Sn": {"number": 0.798, "median_distance_angstrom": 3.023}}}, "spectrum": {"note": "Near and below the gap it includes the defect states that so fast a quench leaves. There one cell's transition can dominate, and so coarse a mesh can exaggerate it. Points that those lowest transitions dominate are left out.", "photon_energy_ev": [1.0, 1.5, 2.0, 2.5, 3.0, 3.5], "epsilon_2": [7.189, 10.344, 12.641, 14.118, 15.229, 15.475]}, "each_cells_hse06_gap_between_levels_at_gamma_ev": [0.688, 0.918, 0.72, 0.519, 0.598, 0.452], "hse06_shift_of_the_spectrum_ev": 0.259, "each_cells_refractive_index": [4.377, 4.127, 4.337, 4.709, 4.545, 4.293], "notes_on_the_results": {"why_null": "Values of youngs_modulus_gpa and reuss_lower_bound_on_youngs_modulus_gpa that aren't known to be sound are left out.", "remarks": ["Cell 1 gave no response to a field. As VASP had left it, its Born charges missed their sum rule by over 0.1 e an atom, as a stalled run's can, and it is left out.", "Cell 4 gave no response to a field. As VASP had left it, its gap in r²SCAN is under 0.25 eV, which is too narrow for a finite field.", "HSE06's highest filled and lowest empty levels at Γ may be a defect's.", "HSE06's shift is how much further apart it puts the six levels on each side of the gap, on average, than r²SCAN does.", "Tauc's line is fitted to the cells' mean r²SCAN spectrum of independent electrons, raised by HSE06's shift, where α is 100,000 to 400,000 cm⁻¹.", "The cells that have a spectrum have a mean density of 5.365 g/cm³.", "These cells' mean spectrum absorbs at the index's wavelength (α is about 60,000 cm⁻¹), so that figure is the real part."]}, "run_times": ["melt and quench on a learned NEP in LAMMPS, and an anneal on PET-MAD-S 1.6, 6 runs (100 atoms): 995 to 1,108 s each on 4 vCPUs (AMD EPYC).", "r²SCAN+rVV10 relaxation in our DFT code, 6 runs (100 atoms): 71 to 339 s each on 8 vCPUs (AMD EPYC, Intel Xeon).", "r²SCAN optical spectrum and HSE06 levels in our DFT code, 6 runs (100 atoms): 103 to 140 s each on 16 vCPUs (AMD EPYC)."]}